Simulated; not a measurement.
{"formula": "K4ScPa3Te8", "space_group": "R-3m", "property": "altermagnetism and spin splitting", "method": {"name": "r²SCAN+rVV10", "program": "dft", "known_error": "Its classing of a given order agreed with a second analysis for all 137 antiferromagnets in our tests, so it is as sure as the calculated order and structure."}, "notes": ["The values leave out spin–orbit coupling.", "The remaining notes are on the crystal's structure and ground state.", "Few compounds of Pa have been made, so a missing competing phase is likelier than usual.", "A partly filled 5f shell has several states in r²SCAN, and a calculation can end in one that is up to 0.1 eV per atom above the lowest, with another gap and another ranking of the magnetic orders.", "The moments on protactinium are the spins alone, without the orbital moment, which opposes the spin and is usually as large or larger. The real moments on protactinium, and their order, may be quite different, or they may vanish.", "The ground state's band edges weren't searched for again with spin–orbit coupling, so its gap with that may be too wide. The ground state's two gaps alone don't show whether spin–orbit coupling has inverted the bands.", "r²SCAN+rVV10 can choose the wrong magnetic order, or give one to a crystal that really has none."], "caution": "The crystal's structure or ground state is in some doubt; see the notes after the results.", "structure": {"cell": {"a": 8.775, "c": 24.845}, "sites": [["K", "3a", 0, 0, 0], ["K", "9e", 0.5, 0, 0], ["Sc", "3b", 0, 0, 0.5], ["Pa", "9d", 0.5, 0, 0.5], ["Te", "6c", 0, 0, 0.241], ["Te", "18h", 0.1596, 0.8404, 0.5709]], "relaxed_in": "r²SCAN+rVV10", "starting_structure": "a calculated one from the Alexandria database"}, "values": {"is_altermagnet": false, "largest_spin_moment_within_a_sphere_μB": 1.45}, "ground_state": {"method": "r²SCAN+rVV10", "program": "dft", "energy_above_hull_meV_per_atom": 14, "magnetic_order": "antiferromagnetic"}, "notes_on_the_results": {"notes": ["In the calculated order, spins are parallel out to 7.60 Å, and opposed in all of the Pa–Pa pairs at 8.66 Å and in none at 8.78 Å. The real crystal's pattern can be another.", "It isn't an altermagnet, since a translation takes one spin's atoms to the other's, which makes the two spins' bands the same at every k-point. None of the orders that were searched is one.", "The remaining notes are on the crystal's structure and ground state.", "In r²SCAN+rVV10, a gap as narrow as this crystal's is often half the real one, or less."]}}